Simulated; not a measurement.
{"formula": "Ni4AuSe8", "space_group": "F-43m", "property": "optical response and colour of a metal", "method": {"name": "r²SCAN", "program": "dft", "known_error": "In our tests on 21 metals, its reflectance near 633 nm missed the measured one by 4 percentage points in the median, but by 19 to 28 in copper, TiN and AuAl₂, and in an earlier test by 38 in VN."}, "notes": ["The spectrum is that of independent particles, without local fields or spin–orbit coupling. The free electrons' damping isn't calculated, but taken as 0.1 eV. The transitions between bands are smeared by 0.1 eV, and their lifetimes, which would smooth peaks and dips, are left out.", "A reflectance is a flat surface's at normal incidence, and the colour is that of its mirror reflection in daylight. They and ε are means over polarisations. The film is free-standing and has that mean ε, and the sunlight is AM1.5G. The sphere is far smaller than the wavelength, and a value for a range is a mean over photon energy. The dip is the lowest clear local minimum from 390 to 750 nm, and its place is only rough.", "The lowest plasmon is taken as the first energy at which ε₁ rises through zero with an ε₂ under 2, or under 5 if that zero is sharp. The strongest peak of energy loss can lie far higher."], "values": {"unscreened_plasma_energy_of_free_electrons_eV": 2.52, "lowest_plasmon_eV": 4.78, "interband_onset_eV": null, "width_of_clear_window_above_plasmon_eV": 0.0, "reflectance_percent": {"450 nm": 43, "550 nm": 47, "633 nm": 51, "650 nm": 51}, "permittivity_at_633_nm": {"ε1": -1.5, "ε2": 14}, "dip_in_reflectance": {"wavelength_nm": 390, "reflectance_percent": 41}, "interband_ε2": {"0.5 eV": 21, "0.75 eV": 44, "1 eV": 28, "1.25 eV": 30, "1.5 eV": 20, "2 eV": 14, "3 eV": 9.2, "5 eV": 3.6}, "plasmonic_quality_−ε1/ε2_at_633_nm": 0.11, "colour_CIELAB": {"L*": 74, "a*": 3, "b*": 4, "C*": 5}, "sunlight_absorbed_by_an_opaque_piece_percent": 47, "daylight_through_a_10_nm_film_percent": 35, "absorption_of_a_small_sphere_in_water_um2_per_um3": {"400 to 700 nm": 22, "700 to 1350 nm": 6.1}, "mean_interband_ε2_from_800_to_2500_nm": 30}, "structure": {"cell": {"a": 10.15}, "sites": [["Ni", "16e", 0.3785, 0.3785, 0.3785], ["Au", "4a", 0, 0, 0], ["Se", "16e", 0.1417, 0.1417, 0.1417], ["Se", "16e", 0.6129, 0.6129, 0.6129]], "relaxed_in": "r²SCAN", "starting_structure": "a calculated one from the Alexandria database"}, "ground_state": {"method": "r²SCAN", "program": "dft", "energy_above_hull_meV_per_atom": 45, "magnetic_order": "none"}, "notes_on_the_results": {"notes": ["The mean ε₁ first rises through zero at 0.48 eV, but with an ε₂ of 27 that is too damped to count as a plasmon. The lowest zero that is sharp, or has little loss, is the plasmon at 4.78 eV.", "Up to 8 eV, the mean ε₂ of the transitions between bands has local peaks of 45 at 0.8 eV and 4.3 at 5.6 eV. It is already over 1 at 0.3 eV, the lowest energy that is looked at, so no onset is given. It is over 1 at the plasmon, so no clear window, in which it would stay under 1, opens there.", "Between 0.5 and 5 eV, a small sphere of it in water absorbs with its most prominent peak at 4.68 eV, where its cross-section for each volume is 85 μm² per μm³ and ε is −0.70 + 3.8i. The sphere's plasmon needs ε₁ near −3.5 and a small ε₂."]}, "run_times": {"this_property": ["r²SCAN single point with independent-particle optics (13 atoms, 6×6×6 k-mesh, 208 bands, k·p interpolation between the k-points): 60 s on 4 vCPUs (AMD EPYC)."]}}